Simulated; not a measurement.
{"property": "core-level binding energies and their shifts (XPS)", "surface": "bare anatase TiO₂(101)", "species": "CHF3 (trifluoromethane), adsorbed whole. 1 of its F is bonded to 1 Ti of the surface.", "structure_from": "r²SCAN+rVV10 in our DFT code relaxed it, after a search with a learned potential. It's the lowest structure found in which the adsorbate stays whole, and its reactions, which may lead lower, weren't searched for. In that functional it lies at -0.52 eV from the clean slab and the free adsorbate.", "series": ["Core levels after adsorption of the fluoromethanes on bare anatase TiO₂(101), changing the number of F", "Core levels after adsorption of compounds of C on bare anatase TiO₂(101), changing the ligands", "Core levels after adsorption of CHF3 on bare oxides, changing the oxide"], "slab": "The slab was cut from the bulk crystal, with 4 corrugated layers, of which the lowest is held. Its back is bare and relaxed. Here its cell has 96 O, 48 Ti, C, H and 3 F in all, on 1.16 nm², which makes 0.86 of the added species per nm².", "definition": "A binding energy is the energy that takes one electron out of that atom's core shell, with the other electrons relaxed and the nuclei held, as in the main line of an X-ray photoelectron spectrum (XPS). It counts from the clean face's vacuum level, with the substrate's own lines held where they are on the clean face, as spectra are aligned in practice. A measured spectrum counts from the sample's Fermi level, and so lies several eV lower, so it's the distances between the lines here, the substrate's included, that compare with one. A shift is this line less the other, so that a positive one is a higher binding energy. Its initial-state part is the change in the depth of the shell's Kohn–Sham level without a hole, and its final-state part is the rest, which is negative where the hole is better screened. Satellites, multiplets and vibrations are left out.", "method": "Plane-wave PAW DFT in VASP 6.6.1, in r²SCAN, HSE06 and PBEsol, all on that one structure, with a cutoff of 450 eV, real-space projectors, Gaussian smearing of 0.05 eV, the Γ point, and the Coulomb kernel cut off across the vacuum. The PAW files are O, Ti_sv, C, H and F. Each energy is the difference of two self-consistent total energies, with and without the hole (ΔSCF). The hole is spherical and has no spin, and the rest of the core is frozen. The runs have no spin. The electron leaves the slab. Our own classical correction turns the thin slab, with a hole in every cell, into a thick solid with one hole. It treats the hole as a charge in a layered dielectric (after Komsa and Pasquarello, Phys. Rev. Lett. 110, 095505, 2013), whose permittivity is the slab's own answer to a field in r²SCAN. With a hole the bands' fillings are held, with few or no empty bands, so VASP's warnings of too few bands and of their order are expected. The energy is minimised until a step gains under 3 meV, or for at most 16 steps (twice, if those still gain over 30), in PBEsol from the ground state's orbitals, and then in each other functional from the last one's. That aims at the state which grows out of the ground state, though where the hole pulls an empty level down, electrons can drift into it. Charges are Bader's, from critic2, and count the hole's own. They're only a rough guide to a shift, since a hole makes its atom's basin swell, and the border between two atoms of one element moves easily. So a species' gain of Bader electrons overstates what the hole draws from the slab, most of all where its atom is bonded to the surface. A bond here is a distance within about 0.4 Å of the sum of two covalent radii.", "scale": "The calculation gives only differences, so each functional is made to match one measured line of each element, which no shift depends on: F 1s at 694.31 eV in HF gas (as given by Beach, 1985); C 1s at 290.84 eV in CH4 gas (as given by Wang and Chong, 2025); Ti 2p3/2 at 453.8 eV from the Fermi level in titanium (as given by the X-Ray Data Booklet), with HSE06 made to match r²SCAN on TiCl4 gas instead; O 1s at 539.9 eV in H2O gas (as given by Ozaki et al., 2016). ", "known_errors": "Our lab check was on OH, water and small molecules on oxides, half of them on TiO₂. r²SCAN missed 14 measured shifts between two lines of one element in one sample by 0.30 eV on average, or 11% of their mean size (HSE06 by 0.31 eV and PBEsol by 0.29 eV), and by 1.1 at most, and had the right sign in 14 of the 14 of 0.2 eV or more. It missed 4 distances between lines of unlike elements by 0.34 eV on average, or 0.16% (HSE06 by 0.26 eV and PBEsol by 0.53 eV), and by 0.5 at most. That met our own marks. It had no case like this one, with such a species on this sort of substrate, so these values' errors may be larger. A transition metal's own line in a compound is less sure: r²SCAN missed 6 measured shifts of Ti, Cr, Fe and Co between gases by 0.45 eV on average, or 18% (HSE06 by 0.30 eV). The scale of Ti is set in a metallic crystal, and carries over to other materials less well. On such scales r²SCAN's binding energies of gases were off from measurements by -0.1 to +0.1 eV for Sn, -1.2 to -0.3 eV for Ti, -1.1 to -0.3 eV for Cr, +0.3 to +0.4 eV for Fe and +0.2 to +0.9 eV for Co (at most 0.3%), and no other element was tested. A distance between such a line and another element's has that error too, and shifts between like compounds should be surer. On the molecules by which we chose the PAW files, r²SCAN's shifts differed on average from those of all-electron PySCF, whose whole core relaxes, by 0.03 eV for F (3%; 8 molecules; 0.01 eV in the final-state part alone), 0.05 eV for C (1%; 10 molecules; 0.03 eV in the final-state part alone), 0.09 eV for Ti (3%; 3 molecules; 0.10 eV in the final-state part alone) and 0.03 eV for O (2%; 8 molecules; 0.05 eV in the final-state part alone). In tests on a few insulators and semiconductors, a line moved by 0.03 eV on average and 0.16 at most with the holes twice as far apart, at the same coverage (21 holes, in PBEsol); by 0.03 eV on average and 0.10 at most with a thicker slab (9 holes, in PBEsol); by 0.01 eV on average and 0.08 at most with a finer k-mesh (15 holes, in PBEsol); by 0.03 eV on average and 0.13 at most with a cutoff of 600 eV and exact projectors (9 holes, in r²SCAN). Between our thin slabs of one compound, the distance of the substrate's own lines from each other varies by up to about 0.4 eV (0.7 in SrTiO₃). No shift of a surface species from a free molecule was checked against measurements, and such a one also has the error of the face's vacuum level. The lines are for this coverage, and include the field of the species in the other cells. In three PBEsol tests outside metals, a quarter of the coverage moved a line by 0.14 to 0.37 eV, or 14 to 27% of the species' change to the vacuum level. A line also depends on its structure: bonds 0.02 Å shorter moved one molecule's Hf 4f by 0.22 eV.", "substrate": {"about": "Its own lines are of a hole on one atom near the clean slab's middle, which is only 6 Å under its outermost atoms, moved by their initial-state shifts to the mean of that element's atoms there.", "binding_energy_eV": {"Ti 2p3/2": {"r²SCAN": 463.4, "HSE06": 463.7, "PBEsol": 462.98}, "O 1s": {"r²SCAN": 535.58, "HSE06": 535.64, "PBEsol": 535.67}}, "electronic_permittivity_in_the_slab's_middle_in_r²SCAN": 5.3, "change_of_the_vacuum_level_from_the_clean_face's_in_r²SCAN_eV": 0.1}, "lines": [{"line": "F 1s", "atom": "F1", "which_is": "F in CHF3, bonded to C, and to Ti of the surface", "atoms_like_it_with_itself": 1, "bond_lengths_ang": {"C": [1.39], "surface Ti": [2.37]}, "height_over_the_clean_face's_outermost_heavy_atom_ang": 1.4, "binding_energy_eV": {"r²SCAN": 693.39, "HSE06": 693.43, "PBEsol": 693.27}, "shifts": [{"from": "free CHF3's F bonded to C", "eV": {"r²SCAN": -1.17, "HSE06": -1.14, "PBEsol": -1.28}, "initial-state_part_in_r²SCAN_eV": 0.67, "final-state_part_in_r²SCAN_eV": -1.84}], "in_r²SCAN": {"bader_charge_without_and_with_the_hole_e": [-0.68, 0.04], "species'_gain_of_bader_electrons_with_the_hole": 0.07, "correction_for_the_hole's_images_already_included_eV": 3.55}}, {"line": "C 1s", "atom": "C2", "which_is": "C in CHF3, bonded to H and 3 F", "atoms_like_it_with_itself": 1, "bond_lengths_ang": {"H": [1.09], "F": [1.33, 1.33, 1.39]}, "height_over_the_clean_face's_outermost_heavy_atom_ang": 2.0, "binding_energy_eV": {"r²SCAN": 297.79, "HSE06": 298.03, "PBEsol": 297.49}, "shifts": [{"from": "free CHF3's C bonded to H and 3 F", "eV": {"r²SCAN": -1.28, "HSE06": -1.22, "PBEsol": -1.37}, "initial-state_part_in_r²SCAN_eV": 0.22, "final-state_part_in_r²SCAN_eV": -1.5}], "in_r²SCAN": {"bader_charge_without_and_with_the_hole_e": [1.79, 0.89], "species'_gain_of_bader_electrons_with_the_hole": 0.1, "correction_for_the_hole's_images_already_included_eV": 3.62}}, {"line": "F 1s", "atom": "F3", "which_is": "F in CHF3, bonded to C", "atoms_like_it_with_itself": 2, "bond_lengths_ang": {"C": [1.33]}, "height_over_the_clean_face's_outermost_heavy_atom_ang": 2.8, "binding_energy_eV": {"r²SCAN": 693.7, "HSE06": 693.74, "PBEsol": 693.62}, "shifts": [{"from": "free CHF3's F bonded to C", "eV": {"r²SCAN": -0.85, "HSE06": -0.82, "PBEsol": -0.92}, "initial-state_part_in_r²SCAN_eV": 0.36, "final-state_part_in_r²SCAN_eV": -1.21}], "in_r²SCAN": {"bader_charge_without_and_with_the_hole_e": [-0.66, 0.08], "species'_gain_of_bader_electrons_with_the_hole": 0.06, "correction_for_the_hole's_images_already_included_eV": 3.74}}, {"line": "Ti 2p3/2", "atom": "Ti4", "which_is": "surface Ti bonded to 5 O, and to F of the species", "atoms_like_it_with_itself": 1, "bond_lengths_ang": {"O": [1.8, 1.82, 1.97, 1.97, 2.04], "species F": [2.37]}, "height_over_the_clean_face's_outermost_heavy_atom_ang": -0.8, "binding_energy_eV": {"r²SCAN": 463.37, "HSE06": 463.61, "PBEsol": 462.96}, "shifts": [{"from": "the substrate's own line", "eV": {"r²SCAN": -0.03, "HSE06": -0.08, "PBEsol": -0.02}, "initial-state_part_in_r²SCAN_eV": -0.28, "final-state_part_in_r²SCAN_eV": 0.25}], "in_r²SCAN": {"bader_charge_without_and_with_the_hole_e": [2.29, 2.09], "correction_for_the_hole's_images_already_included_eV": 3.0}}], "agreement_of_the_functionals": {"shifts_whose_sign_they_agree_on": 3, "shifts_whose_sign_they_disagree_on": 0, "other_shifts_within_0.1_eV_of_zero_in_one_or_more": 1, "their_mean_span": "0.11 eV, or 13% of the shifts' mean size"}, "clean_face's_top_atoms'_binding_energies_in_r²SCAN_eV": ["Ti bonded to 5 O, 0.9 Å deep: 463.26", "Ti bonded to 6 O, 1.4 Å deep: 463.46"], "structure": {"about": "In Å, with z along the outward normal. The atoms with lines are numbered, and the rest of the species and the slab's nearest atoms follow.", "cell_ang": [[11.325, 0.0, 0.0], [0.0, 10.247, 0.0], [0.0, 0.0, 26.0]], "atoms": ["F1 0.00 0.00 0.00", "C2 0.00 -1.25 0.61", "F3 1.09 -1.29 1.37", "Ti4 0.00 0.81 -2.23", "H 0.00 -2.02 -0.16", "F -1.08 -1.29 1.38", "O 0.00 1.75 -3.76", "O 0.00 2.43 -1.40", "O -1.90 0.30 -2.11", "O 1.90 0.30 -2.10", "O 0.00 -1.15 -2.83", "O -1.87 -2.71 -1.44", "O 1.87 -2.71 -1.44", "Ti 0.00 3.58 -2.83", "Ti -1.89 -1.53 -2.86", "Ti 1.89 -1.53 -2.86", "O 0.00 5.43 -2.08"]}, "run_times": ["the ground state of a slab in VASP, in PBEsol and then r²SCAN and then HSE06, with its answer to a field (149 atoms): 3,693 s on 16 vCPUs (Intel Xeon).", "a core hole of a slab in VASP, in PBEsol and then r²SCAN and then HSE06, 4 runs (149 atoms): 2,712 to 3,612 s each on 16 vCPUs (AMD EPYC)."]}